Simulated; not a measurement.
{"formula": "HfZr3O8", "space_group": "I-42m", "property": "point defect", "of": {"defect": "Al on Zr's site", "site": ["Zr", "2b", 0, 0, 0.5]}, "method": {"name": "HSE06 supercell at one k-point, with the atoms relaxed from where r²SCAN left them after a search in PBEsol, and corrected for its size, with r²SCAN's changes of energy in a larger supercell of 144 atoms", "program": "VASP 6.6.1, with our DFT code for the band gap and the permittivities, and pydefect 0.10.1 for the correction", "known_error": "Only two deep acceptors' levels were checked, which were 0.06 and 0.13 eV deeper than measured; those tests had no larger supercell and no relaxation in the hybrid."}, "notes": ["The remaining notes are on the crystal's structure and ground state.", "The gap in r²SCAN is typically 20 to 30% too narrow, by our tests."], "caution": "Some of these results are doubtful; see the notes after them.", "values": {"host_band_gap_eV": 5.84, "stable_charges": [3, 1, -1], "further_charges_may_be_stable": true, "transition_levels": [{"charges": "+3/+1", "above_valence_band_eV": 1.13, "below_conduction_band_eV": 4.71}, {"charges": "+1/-1", "above_valence_band_eV": 1.52, "below_conduction_band_eV": 4.32}]}, "structure": {"cell": {"a": 5.084, "c": 10.444}, "sites": [["Hf", "2a", 0, 0, 0], ["Zr", "2b", 0, 0, 0.5], ["Zr", "4d", 0, 0.5, 0.25], ["O", "8i", 0.2487, 0.2487, 0.098], ["O", "8i", 0.2501, 0.2501, 0.8487]], "relaxed_in": "r²SCAN", "starting_structure": "an ordered model of a disordered alloy, made by putting other elements into a structure from the Materials Project or the Crystallography Open Database and relaxing it with the learned potential PET-OMat"}, "ground_state": {"method": "r²SCAN", "program": "our DFT code", "energy_above_hull_meV_per_atom": 32, "magnetic_order": "none"}, "notes_on_the_results": {"notes": ["Charges from +3 to −1 were calculated, in a supercell of 60 atoms whose images lie 9.6 Å apart. There, at one mean-value k-point, away from Γ, VASP relaxed 32 defect structures with PBEsol, and then, with r²SCAN, the best at each charge that the defect held. A relaxation stops, often at its first step in the second functional, once it is predicted to gain under 4 meV more in the first or 8 meV in the second, and that gain is counted. One that runs out of steps may have up to 50 meV left. The size correction (after Kumagai and Oba) uses a static permittivity of 18 to 86 by axis. Each of two sites of Zr had its own search through the charges. The numbers here are for the site Zr1, on which the defect costs least in r²SCAN, to within 0.05 eV, at a charge of +2.", "VASP then relaxed the perfect cell and five of the defect's structures in HSE06, on the same lattice. The perfect cell's atoms hardly moved. The valence-band top is the perfect cell's highest level, moved by r²SCAN's step from its k-point to the true top. The gap of 5.84 eV is HSE06's by our DFT code on r²SCAN's structure, plus the 0.01 eV by which relaxing widened it at the cell's k-point. These values leave out spin–orbit coupling, which hardly changes the ground state's gap.", "With r²SCAN, VASP also relaxed the states that are stable or nearly so in a larger supercell, of 144 atoms whose images lie 12.0 Å apart, and corrected them likewise. That changed their energies by +0.43 eV at +3, +0.28 eV at +2, −0.11 eV at +1, −0.08 eV at 0 and +0.05 eV at −1. HSE06 wasn't run in that cell, and its energies at those charges are given the same changes. A still larger cell might move a level by up to as much again, either way.", "As the Fermi level rises through the gap, the defect's charge goes from +3 to +1, then −1. (+3/+1) lies 1.13 eV above the valence-band top and 4.71 eV below the conduction-band bottom. It takes more than one electron at once, but there the charge +2 lies 0.01 eV higher, so near that a negative U isn't shown. (+1/−1) lies 1.52 eV above the valence-band top and 4.32 eV below the conduction-band bottom. It takes more than one electron at once (negative U), and there the charge 0 lies 0.59 eV higher.", "Counting from the valence-band top, the study from r²SCAN's energies, in HSE06's gap of 5.83 eV on r²SCAN's structure, has (+3/+2) at 0.93 eV; (+2/+1) at 1.11 eV; (+1/−1) at 1.38 eV.", "At a charge of −1, it has 4 O at 1.84 Å, where Zr had 8 O at 2.07 to 2.39 Å. At a charge of +1, it has 6 O at 1.82 to 2.51 Å, where Zr had 8 O at 2.07 to 2.39 Å, and lies 0.5 Å off the site, and one O atom has moved 1.2 Å off its site. At a charge of +3, it has 5 O at 1.80 to 1.96 Å, where Zr had 8 O at 2.07 to 2.39 Å, and lies 0.8 Å off the site, and one O atom has moved 1.2 Å towards the defect's site.", "The defect's own relaxation in HSE06 gained 0.10 eV at +3, 0.06 eV at +2, 0.04 eV at +1, 0.03 eV at 0 and 0.01 eV at −1.", "The levels on the other site are only for information, and are from r²SCAN's energies in the first supercell, counted from HSE06's valence-band top. On Zr2 it costs 0.07 eV less in mid-gap, and has (+1/−1) at 1.32 eV.", "This Al has no valence electron left to give once the defect's charge is −1, so at +1 and +3 the further holes are on the host's atoms, some of which may have formed a new bond. Only the nearest neighbours are listed, so longer bonds may be left out. An element's sites are numbered in the order in which the structure lists them.", "HSE06 often makes so wide a gap too narrow, by a few tenths of an eV or, in the widest, by over 2 eV, so levels may lie further from one edge or both than is given, and one just inside the true gap may be missed."]}, "run_times": {"this_property": ["Our DFT code, HSE06 single point with band energies (12 atoms, 75 k-points, bands at 7 k-points): 78 s on 16 vCPUs (AMD EPYC).", "Our DFT code, r²SCAN single point with band energies (12 atoms, 147 k-points, bands at 4 k-points): 10 s on 4 vCPUs (AMD EPYC).", "Our DFT code, r²SCAN DFPT Γ-point phonons, permittivity and Born charges with their ground state (12 atoms, 75 k-points, 75-point k-mesh for the density and further k-points of its own for the field's response): 21 s on 16 vCPUs (AMD EPYC).", "pydefect, finite-size charge corrections, 39 runs: 1 to 4 s each on 4 vCPUs (AMD EPYC), summing to 87 s.", "Its runs, timed or not, include those on the perfect crystal, and the semilocal search for the defect's structures."]}}